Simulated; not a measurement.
{"step": "SiH2Cl* → SiHCl* + H*", "face": "NiSi(010)", "about": "Part of a network of reactions for the thermal atomic layer deposition of NiSi on itself. The slab was cut from the crystal at rev-vdW-DF2's lattice (a = 5.156, b = 3.364, c = 5.600 Å), and is 6.7 Å thick, with its lowest 40% of atoms held and Ni and Si outermost. In rev-vdW-DF2 its surface energy is 16% above that of the lowest face that was tried, (111), at chemical potentials midway between those of the film's equilibria with its two neighbouring solids. In rev-vdW-DF2's tests of this slab with Cl, CO and an adatom, a finer k-mesh than the energies' moved an energy of adsorption by up to 0.01 eV (0.9%), a wider cell (where the site was the same) by 0.05 eV (3.9%), and more held layers by 0.03 eV (2.3%), where the percentages are of those energies' mean size. Large adsorbates in the wide cell also shift the top atoms sideways, by up to 0.5 Å, which those tests don't cover. ", "method": "Plane-wave PAW DFT in our DFT code. rev-vdW-DF2 made the structures and vibrations, from starts that learned potentials proposed, and r²SCAN+rVV10, optB88-vdW and RPBE are single points on those structures. optB88-vdW is close kin to rev-vdW-DF2, so their agreement shows little, and RPBE has no dispersion, so it binds large fragments too weakly. A star marks what is adsorbed. Each fragment is alone in its cell on a clean face, where a film that grows is crowded and rough. Energies are electronic, with no zero-point energy unless they say so. The slab is Ni40Si40, with its lowest 32 atoms held, in a cell of 1.16 nm² by 22.5 Å, with a dipole correction. Its k-mesh is 2×2 shifted for structures and 3×3 shifted for energies, which are extrapolated from a Gaussian smearing of 0.2 eV. Each energy had a search for lower electronic states. rev-vdW-DF2's also tested for a magnet, and the other methods have spin only where it found one. Wavenumbers are with the slab held still, so by the reduced mass the stretch of a bond to one of its atoms is too low, by up to about half where that atom is much the lighter. Reactants and products are each at their lowest found, and apart, from runs that aren't among those timed here. Atoms count as bonded within 1.22 times the sum of their covalent radii plus 0.1 Å, and hollows of different stacking aren't told apart.", "search": "The learned potential PET-MAD began 18 scans and 40 guesses with the bonds half made, and refined the lowest, which it also tried at 24 other places. Another learned potential climbed from 32 copies of the lowest tops. DFT tried 3 of the lowest paths, and a lower one may exist. Moves between sites and conformers are taken to be faster than the step. One calculator jumped between all these structures, which is the likely cause of any warning on its trajectory's energy.", "known_errors": ["Against 15 barriers of small molecules on Ru, Rh, Ir and NiAl, derived from measurements (three are those of functionals that match molecular beams, one of them RPBE), the mean absolute error was 0.41 eV (46% of the mean size) in rev-vdW-DF2, 0.50 (55%) in r²SCAN+rVV10, 0.35 (39%) in optB88-vdW and 0.16 (18%) in RPBE. On average rev-vdW-DF2 put the 7 from the gas 0.56 eV (77%) too low, the 5 splittings on the surface 0.29 eV (31%) too low and the 3 recombinations 0.28 eV (22%) too high. In rev-vdW-DF2, 29 differences between them of over 0.2 eV (0.87 on average) were 58% off, and 86% had the right sign. So rev-vdW-DF2 missed our pass mark (0.2 eV and 25%, with differences under 50% off and 85% right in sign). RPBE met it. Trends between faces are barely tested. No measured case had a halogen, a precursor or a large ligand, or was on Mo or a silicide.", "A random 162 steps were searched again on PET-MAD alone, about three times as hard and from another seed. In rev-vdW-DF2 its top was over 0.1 eV lower (about 14% of a typical barrier) in 24, and that much higher in 11. Only 10 of the lower ones were converged saddles that lead to the products, and those were at most 0.5 eV lower.", "As a test of the program alone, VASP made r²SCAN+rVV10 single points on the same structures for 1099 steps of smaller fragments without spin. Its barriers differed from our DFT code's by a mean 0.004 eV (0.6% of their mean size), and by at most 0.03."], "outcome": "The top is a saddle that was converged on DFT's forces, with a negative curvature along its mode. DFT relaxations from its two sides gave the structures before and after it. Those could stop at 0.05 eV/Å, so either may be a shelf and no true minimum.", "top_above_the_reactants_eV": {"rev-vdW-DF2": 0.26, "r²SCAN+rVV10": 0.26, "optB88-vdW": 0.29, "RPBE": 0.31, "range": "0.05 eV, 18% of their mean size (0.03 eV without RPBE)"}, "reaction_energy_eV": {"rev-vdW-DF2": -0.67, "r²SCAN+rVV10": -0.91, "optB88-vdW": -0.63, "RPBE": -0.68, "range": "0.28 eV, 39% of their mean size (0.28 eV without RPBE)", "signs": "agree"}, "rates": {"about": "By transition-state theory, at kT/h over the highest in free energy of the top and the two sides, with no tunnelling, diffusion or count of equivalent paths. Where two fragments meet, a constant is per site, and is to be multiplied by both coverages. The adsorbate's atoms vibrate harmonically on a rigid slab, with imaginary modes and those under 50 cm⁻¹ raised to that, which understates the entropy of what is loosely bound.", "°C": [200, 300, 400], "forward": {"rev-vdW-DF2_zero_point_change_to_the_top_eV": -0.08, "rev-vdW-DF2_prefactor_over_the_top_at_300_°C_per_s": "8.5e+12", "log10_rate_constant_per_s": {"rev-vdW-DF2": [10.9, 11.3, 11.6], "r²SCAN+rVV10": [10.9, 11.3, 11.6], "optB88-vdW": [10.6, 11.1, 11.4], "RPBE": [10.4, 10.9, 11.3], "range": [0.5, 0.4, 0.3], "range_without_RPBE": [0.3, 0.2, 0.2]}}, "backward": {"rev-vdW-DF2_zero_point_change_to_the_top_eV": -0.06, "rev-vdW-DF2_prefactor_over_the_top_at_300_°C_per_s": "1.7e+13", "log10_rate_constant_per_s": {"rev-vdW-DF2": [3.9, 5.6, 6.8], "r²SCAN+rVV10": [1.4, 3.5, 5.0], "optB88-vdW": [4.1, 5.7, 6.9], "RPBE": [3.3, 5.1, 6.4], "range": [2.7, 2.2, 1.9], "range_without_RPBE": [2.7, 2.2, 1.9]}}}, "in_rev-vdW-DF2": {"apart": {"SiH2Cl*": "Si to 1 Ni and 1 Si; H to 1 Ni", "H*": "H to 1 Si", "SiHCl*": "Si to 1 Ni and 2 Si; H to 1 Ni"}, "along_the_path": {"before": {"eV_against_the_top_on_the_structures_mesh": -0.27, "parting_Si1–H2_Å": 1.63, "bonded": "Si to 1 Ni and 1 Si; H to 1 Ni"}, "top": {"eV_against_the_top_on_the_structures_mesh": 0.0, "parting_Si1–H2_Å": 2.59, "bonded": "Si to 1 Ni and 2 Si; H to 1 Ni"}, "after": {"eV_against_the_top_on_the_structures_mesh": -0.05, "parting_Si1–H2_Å": 3.05, "bonded": "Si to 1 Ni and 2 Si; H to 1 Ni and 1 Si"}}, "at_the_top": {"bonds_to_the_slab_Å": {"Si1–Ni(s)": [2.3], "Si1–Si(s)": [2.37, 2.86], "H2–Ni(s)": [1.51]}, "own_bonds_Å": {"Si1–H3": 1.5, "Si1–Cl4": 2.11}, "bader_charge_e": -0.07, "bader_charges_e": {"Si1": 1.45, "H2": -0.16, "H3": -0.63, "Cl4": -0.73}, "work_function_eV": {"clean": 5.01, "with_it": 5.19}, "d_band_centre_of_the_bonded_atoms_when_clean_eV": -1.77, "largest_move_of_a_slab_atom_Å": 0.24, "wavenumbers_cm-1": "382i 42 69 129 239 285 318 474 590 714 1765 2072", "structure_Å": "Si1 0.00 0.00 1.64; H2 2.52 -0.56 1.38; H3 -0.48 -1.13 2.51; Cl4 0.41 1.52 3.04; Si(s) 0.33 -2.28 -0.05; Si(s) -1.72 0.56 0.10; Ni(s) 1.67 -0.44 0.13"}}, "run_times": ["a search for a fragment's poses with the learned potential PET-MAD (84 atoms): 160 s on 16 vCPUs (Intel Xeon).", "a search for a step's saddles with the learned potential PET-MAD (84 atoms): 723 s on 16 vCPUs (AMD EPYC).", "rev-vdW-DF2 search for a saddle and its ends in our DFT code, with the learned potential PET-MAD choosing the steps (84 atoms): 1,498 s on 16 vCPUs (AMD EPYC).", "rev-vdW-DF2 relaxation of a slab in our DFT code (80 atoms): 40 s on 16 vCPUs (Intel Xeon).", "rev-vdW-DF2 single point on a slab in our DFT code, with a search for lower electronic states, 3 runs (80 to 84 atoms): 25 to 334 s each on 16 vCPUs (AMD EPYC, Intel Xeon).", "r²SCAN+rVV10 single point on a slab in our DFT code, with a search for lower electronic states, 2 runs (80 to 84 atoms): 181 to 243 s each on 16 vCPUs (AMD EPYC, Intel Xeon).", "optB88-vdW single point on a slab in our DFT code, with a search for lower electronic states, 2 runs (80 to 84 atoms): 48 to 59 s each on 16 vCPUs (AMD EPYC, Intel Xeon).", "RPBE single point on a slab in our DFT code, with a search for lower electronic states, 2 runs (80 to 84 atoms): 28 to 46 s each on 16 vCPUs (AMD EPYC).", "searches for saddles and their ends with a learned potential, and not DFT (84 atoms): 12 s on one shared H100.", "rev-vdW-DF2 force constants of an adsorbate by finite differences in our DFT code (84 atoms): 387 s on 16 vCPUs (AMD EPYC)."]}